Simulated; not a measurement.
{"formula": "Cu2Fe2Ge4O13", "space_group": "P2_1/m", "property": "magnetic ground state among collinear orders", "method": {"name": "r²SCAN+U (U = 3 eV on Cu and 2.5 eV on Fe)", "program": "dft", "known_error": "On oxides and halides with a U in our tests, it told rightly whether a magnet has a net moment or is an antiferromagnet in 158 of 184, missed measured ordered moments by 0.3 μB on average, and gave an order to 10 of 11 that really have none. Its competing phases and elements may have used one too. Put on one zero, their energies agreed within 0.13 meV per atom in nine of ten, but about one magnetic run in fifty ended in another state."}, "notes": ["The moments are spins alone, and a site's is that within a sphere whose radius is about 0.4 of its atom's shortest bond.", "A label such as O9 counts that element's sites, in the structure's order.", "In our tests on ten oxides and oxychlorides of divalent Cu, the gap in r²SCAN with a U missed measured ones by 0.4 eV on average, and was from 1.0 too narrow to 0.4 too wide.", "Where Cu is beyond divalent, the gap and the moments can be false: r²SCAN with a U gave both to LaCuO₃, whose films are paramagnetic metals (Wang et al., arXiv:2504.07369, 2025)."], "caution": "Some of these results are doubtful; see the notes after them.", "structure": {"cell": {"a": 4.879, "b": 8.535, "c": 12.128, "beta": 96.1}, "sites": [["Cu", "4f", 0.0435, 0.0034, 0.1255], ["Fe", "4f", 0.0477, 0.5615, 0.3759], ["Ge", "2e", 0.3938, 0.25, 0.4882], ["Ge", "2e", 0.507, 0.25, 0.7608], ["Ge", "2e", 0.5952, 0.25, 0.0053], ["Ge", "2e", 0.6636, 0.25, 0.2523], ["O", "2e", 0.2064, 0.25, 0.6683], ["O", "2e", 0.3544, 0.25, 0.8876], ["O", "2e", 0.4282, 0.25, 0.3468], ["O", "2e", 0.4345, 0.25, 0.1278], ["O", "2e", 0.7196, 0.25, 0.5648], ["O", "4f", 0.1332, 0.5798, 0.743], ["O", "4f", 0.203, 0.5819, 0.997], ["O", "4f", 0.2083, 0.0746, 0.4967], ["O", "4f", 0.2848, 0.5836, 0.2472]], "relaxed_in": "r²SCAN+U (U = 3 eV on Cu and 2.5 eV on Fe)", "starting_structure": "a measured one from the Crystallography Open Database"}, "values": {"magnetic_order": "antiferromagnetic", "kind_of_order_is_decided_in_this_method": true, "net_moment_μB_per_formula_unit": 0.0, "site_moments_μB": {"Cu": [0.72, -0.72], "Fe": [4.0, -4.0], "O9": [0.04, -0.04]}, "list_of_orders": [{"order": "the ground state's order (spins opposed in all of the Cu–Cu pairs at 3.02 Å, all of the Cu–Fe pairs at 3.08 Å, all of the Fe–Fe pairs at 3.21 Å and all of the Cu–Cu pairs at 4.89 Å)", "energy_meV_per_magnetic_atom": -27}, {"order": "spins opposed in all of the Cu–Cu pairs at 3.02 Å, all of the Cu–Fe pairs at 3.08 Å, all of the Fe–Fe pairs at 3.21 Å and none of the Cu–Cu pairs at 4.89 Å", "energy_meV_per_magnetic_atom": -25}, {"order": "spins opposed in all of the Cu–Cu pairs at 3.02 Å, all of the Cu–Fe pairs at 3.08 Å, none of the Fe–Fe pairs at 3.21 Å and none of the Cu–Cu pairs at 4.89 Å", "energy_meV_per_magnetic_atom": -23}, {"order": "Cu opposed to Fe (spins opposed in none of the Cu–Cu pairs at 3.02 Å, all of the Cu–Fe pairs at 3.08 Å, none of the Fe–Fe pairs at 3.21 Å and none of the Cu–Cu pairs at 4.89 Å)", "energy_meV_per_magnetic_atom": -8.2}, {"order": "parallel spins", "energy_meV_per_magnetic_atom": 0}]}, "measured": ["The measured magnetic order is antiferromagnetic, doubling the 4.87 Å axis, at 1.5 K, by neutron diffraction, on a single crystal (Masuda et al., arXiv:cond-mat/0404468, 2004).", "The measured ordered moment of its Cu atoms is 0.38 μB, at 1.5 K, by neutron diffraction, on a single crystal (Masuda et al., arXiv:cond-mat/0404468, 2004).", "The measured ordered moment of its Fe atoms is 3.62 μB, at 1.5 K, by neutron diffraction, on a single crystal (Masuda et al., arXiv:cond-mat/0404468, 2004).", "A real order can be non-collinear, or repeat over a longer distance than any of the few arrangements that are calculated.", "An ordered moment that is measured by neutrons includes the orbital part, and in an antiferromagnet is lowered by zero-point fluctuations of the spins, while a calculated one is the spin within a sphere."], "ground_state": {"method": "r²SCAN+U", "program": "dft", "energy_above_hull_meV_per_atom": 27}, "notes_on_the_results": {"notes": ["By their coarse meshes of k-points, the list's energies can be several meV off.", "Spins are opposed in all of the Cu–Cu pairs at 3.03 Å and in all of the Cu–Fe pairs at 3.08 Å.", "This is the lowest state found from 35 collinear starts. The list's distances and energies, per Cu or Fe atom, are from rougher runs with fewer k-points, on the structure relaxed from parallel spins. With the two compared states relaxed and with the full k-points, this state lies 29 meV per Cu or Fe atom below parallel spins. The list leaves out further states, from −23 up.", "The electrons with a U may settle in several states, and this is the lowest that a search found in this cell."]}}